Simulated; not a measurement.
{"formula": "K2Na4Be2O5", "space_group": "P4_2/mnm", "property": "point defect", "of": {"defect": "interstitial Na"}, "method": {"name": "r²SCAN supercell at one k-point, searched from several starting structures in PBEsol, corrected for its size, and set against HSE06's band edges", "program": "VASP 6.6.1, with our DFT code for the band edges and the permittivity, and pydefect 0.10.1 for the correction"}, "notes": ["Charges from +1 to −1 were calculated, in a supercell of 104 atoms whose images lie 11.8 Å apart. There, at one mean-value k-point, away from Γ, VASP relaxed six defect structures with PBEsol, and then, with r²SCAN, the best at each charge that the defect held. A relaxation stops, often at its first step in the second functional, once it is predicted to gain under 4 meV more in the first or 8 meV in the second, and that gain is counted. One that runs out of steps may have up to 50 meV left. The size correction (after Kumagai and Oba) uses a static permittivity of 6.4 to 7.3 by axis.", "Only its likeliest places were calculated, so a lower one may have been missed. Only the nearest neighbours are listed, so longer bonds may be left out. HSE06 often makes so wide a gap too narrow, by a few tenths of an eV or, in the widest, by over 2 eV, so levels may lie further from one edge or both than is given, and one just inside the true gap may be missed. The edges' error also passes into the formation energies of charged states, and of those with a shallow or localised carrier.", "The remaining notes are on the crystal's structure and ground state.", "The gap in r²SCAN is typically 20 to 30% too narrow, by our tests."], "structure": {"cell": {"a": 5.923, "c": 9.948}, "sites": [["K", "4f", 0.32, 0.32, 0], ["Na", "4d", 0, 0.5, 0.25], ["Na", "4e", 0, 0, 0.2256], ["Be", "4g", 0.1873, 0.8127, 0], ["O", "2a", 0, 0, 0], ["O", "8j", 0.2257, 0.2257, 0.3619]], "relaxed_in": "r²SCAN", "starting_structure": "a calculated one from the Materials Project"}, "values": {"host_band_gap_eV": 4.14, "stable_charges": [1, 0], "transition_levels": [{"charges": "+1/0", "above_valence_band_eV": 4.0, "below_conduction_band_eV": 0.14, "kind": "shallow donor"}], "formation_energy_with_fermi_level_at_valence_band_top_eV": {"+1": -0.92, "0": 3.09}, "formation_energy_with_fermi_level_in_mid_gap_eV": 1.15, "growth_for_these_energies": {"favours_the_defect": "most", "chemical_potentials_from_elements_at_0_K_eV": {"Na": 0.0}, "in_equilibrium_with": ["elemental Na"]}, "opposite_growth": {"chemical_potentials_from_elements_at_0_K_eV": {"Na": -1.66}, "in_equilibrium_with": ["O₂ gas at 1000 K and 1 bar", "solid K₄Be₃O₅ from the Materials Project", "solid KNa₅Be₈O₁₁ (structure by analogy)"], "adds_to_formation_energy_eV": 1.66}}, "ground_state": {"method": "r²SCAN", "program": "our DFT code", "energy_above_hull_meV_per_atom": 0, "magnetic_order": "none"}, "notes_on_the_results": {"notes": ["Aligned by the mean electrostatic potential, HSE06's valence-band top lies 0.80 eV below r²SCAN's, and its conduction-band bottom 0.18 eV above r²SCAN's, whose gap is 3.17 eV with the supercell's settings. Unless it is said below, a deep level stays put while those edges move, so its depth changes by that edge's shift.", "The level (+1/0) is shallow: no deeper state of its electron was found by a search that began in PBEsol, and a hydrogen-like model with a calculated band mass of 0.45 free-electron masses binds it by roughly 0.14 eV.", "At a charge of +1, it has 2 Be at 2.25 Å, 4 O at 2.37 to 2.40 Å, 2 K at 2.56 to 2.59 Å and 2 Na at 2.71 to 2.75 Å.", "O₂ is taken as no richer than at 1000 K and 1 bar, and all else is at 0 K. With the Fermi level less than 0.92 eV above the valence-band top its energy is below zero, so it would form until it had pushed the Fermi level back."], "on_the_method": {"known_error": "This sort of defect wasn't checked systematically, but donors' levels deeper than 0.1 eV were 0.4 eV from measured ones on average, and anion vacancies' 0.6 eV; formation energies were 0.5 eV off for Schottky and Frenkel pairs, nearly all in halides, and a like calculation of neutral oxygen vacancies was 0.8 eV off."}}, "run_times": {"this_property": ["Our DFT code, r²SCAN single point (26 atoms, 36 k-points): 16 s on 4 vCPUs (Intel Xeon).", "Our DFT code, HSE06 single point with band energies (26 atoms, 18 k-points, bands at 1 k-point): 33 s on 16 vCPUs (AMD EPYC).", "Our DFT code, r²SCAN single point with band energies (26 atoms, 75 k-points, bands at 4 k-points): 12 s on 4 vCPUs (Intel Xeon).", "Our DFT code, r²SCAN DFPT Γ-point phonons, permittivity and Born charges with their ground state (26 atoms, 36 k-points, further k-points of its own for the field's response): 37 s on 16 vCPUs (AMD EPYC).", "pydefect, finite-size charge corrections, 6 runs: 2 to 3 s each on 4 vCPUs (AMD EPYC), summing to 17 s.", "Its runs, timed or not, include those on the perfect crystal, and any on an element, but not those behind its hull of competing phases."]}}